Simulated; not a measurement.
{"formula": "K2FeAlB2P4O16(OH)2", "space_group": "P1", "property": "refractive index and optical absorption", "method": {"name": "r²SCAN+U by independent particles, moved to HSE06's gap, without excitons, local fields, phonons or spin–orbit coupling", "program": "dft", "known_error": "We have no test on magnets, and in our tests on 54 other crystals with direct gaps over 1.2 eV, it missed the refractive index measured below the gap by 3% on average."}, "notes": ["In a magnet one shift for all transitions is crude, and those within an ion's own shell, which colour many such crystals, are missing.", "The onsets share the error of HSE06's gap. In our tests on 44 magnetic insulators of 3d metals, HSE06 missed the measured gap, mostly an edge of absorption, by 0.7 eV on average, and was usually too wide.", "The remaining notes are on the crystal's structure and ground state.", "In our tests on oxides, the gap in r²SCAN with a U missed measured ones by 0.5 eV on average, and was about as often too wide as too narrow.", "r²SCAN+U can choose the wrong magnetic order, or give one to a crystal that really has none."], "values": {"refractive_index_at_long_wavelengths": 1.62, "electronic_permittivity": 2.62, "refractive_index_at_589_nm": 1.64, "refractive_index_at_589_nm_by_polarisation": {"at 37° from c": 1.62, "at 40° from b": 1.63, "at 3° from a": 1.65}, "birefringence_at_long_wavelengths": 0.024, "birefringence_at_589_nm": 0.028, "abbe_number": 47, "onset_of_direct_absorption_at_1_per_μm_eV": 4.22, "onset_above_band_gap_eV": 0.01, "onset_of_direct_absorption_at_10_per_μm_eV": 4.44, "direct_absorption_at_589_nm_per_μm": 0, "efficiency_of_an_ideal_solar_cell_0.5_μm_thick_by_direct_absorption_percent": 0.0}, "structure": {"cell": {"a": 5.1, "b": 8.078, "c": 8.261, "alpha": 86.55, "beta": 80.58, "gamma": 86.55}, "sites": [["K", "1a", 0, 0, 0], ["K", "1a", 0.4486, 0.6517, 0.2289], ["Fe", "1a", 0.9879, 0.5196, 0.9286], ["Al", "1a", 0.4567, 0.1288, 0.3072], ["H", "1a", 0.2174, 0.5506, 0.6304], ["H", "1a", 0.2898, 0.208, 0.5946], ["B", "1a", 0.5978, 0.0624, 0.6673], ["B", "1a", 0.8523, 0.5936, 0.5602], ["P", "1a", 0.4991, 0.2611, 0.9343], ["P", "1a", 0.5217, 0.7474, 0.8138], ["P", "1a", 0.9255, 0.9138, 0.4161], ["P", "1a", 0.94, 0.3809, 0.3055], ["O", "1a", 0.0336, 0.5286, 0.6726], ["O", "1a", 0.1804, 0.9785, 0.3205], ["O", "1a", 0.2171, 0.3157, 0.3338], ["O", "1a", 0.2189, 0.3136, 0.9002], ["O", "1a", 0.2724, 0.6811, 0.9151], ["O", "1a", 0.4371, 0.1367, 0.5465], ["O", "1a", 0.4441, 0.93, 0.7649], ["O", "1a", 0.4809, 0.1286, 0.0762], ["O", "1a", 0.5944, 0.6517, 0.6522], ["O", "1a", 0.6514, 0.4087, 0.9642], ["O", "1a", 0.6611, 0.1815, 0.7784], ["O", "1a", 0.692, 0.9328, 0.321], ["O", "1a", 0.7525, 0.7371, 0.9097], ["O", "1a", 0.7664, 0.2471, 0.2709], ["O", "1a", 0.7857, 0.4652, 0.461], ["O", "1a", 0.8529, -0.0022, 0.5825], ["O", "1a", 0.9705, 0.5195, 0.1682], ["O", "1a", 0.9907, 0.726, 0.4536]], "relaxed_in": "r²SCAN+U (U = 2.5 eV on Fe)", "starting_structure": "a calculated one from the Materials Project"}, "ground_state": {"method": "r²SCAN+U", "program": "dft", "energy_above_hull_meV_per_atom": 0, "magnetic_order": "antiferromagnetic"}, "notes_on_the_results": {"notes": ["Every transition is moved up by 1.17 eV, which makes the least direct gap 4.22 eV, as in HSE06. That is also its band gap.", "The transition across r²SCAN+U's least direct gap is weak: its Kane energy 2|p|²/m is 0.03 eV, as a mean over polarisations. No transition at that point up to 3.0 eV higher has a mean Kane energy of 1 eV.", "Some polarisation reaches 1 per μm at 4.22 eV, and at 4.34 eV all of them do, a spread of 0.12 eV. The first polarisation lies at 10° from c and the last at 43° from b, 88° apart.", "Up to 11 eV, the mean ε₂, smoothed by 0.1 eV, has peaks of 0.66 at 4.5 eV and 0.49 at 5.7 eV."]}, "run_times": {"this_property": ["HSE06 single point with band energies (60 atoms, 8 k-points, bands at 5 k-points, spin-polarised): 2.8 min on 32 vCPUs (Intel Xeon).", "r²SCAN+U single point with independent-particle optics (60 atoms, 64 k-points, 338 bands, k·p interpolation between the k-points, spin-polarised): 9.3 min on 16 vCPUs (Intel Xeon).", "r²SCAN+U single point with independent-particle optics (60 atoms, 64 k-points, 1 k-point for the optics, 97 empty bands, spin-polarised): 4.9 min on 16 vCPUs (Intel Xeon).", "Together these used 5.3 vCPU-hours."]}}